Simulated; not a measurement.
{"formula": "Y6CrO12", "space_group": "R-3", "property": "band gap", "method": {"name": "HSE06, without phonons or spin–orbit coupling, but for the values that name the coupling", "program": "dft", "known_error": "In our tests on eight compounds of Cr, Fe, Co or Ni without moments, HSE06's gap was always wider than the measured one, by 0.5 to 2.3 eV, about as much as it lay above plain r²SCAN's."}, "notes": ["HSE06's band edges were sought on its k-mesh, at points where the ground state's bands lie at or near their edges, and where its own levels pointed to a narrower gap. So a place that symmetry doesn't fix is usually taken from those bands, and is only rough.", "Coordinates of k are in the reciprocal axes of the conventional cell."], "structure": {"cell": {"a": 9.651, "c": 9.282}, "sites": [["Y", "18f", 0.0459, 0.2577, 0.6455], ["Cr", "3a", 0, 0, 0], ["O", "18f", 0.0339, 0.2252, 0.4019], ["O", "18f", 0.041, 0.178, 0.8907]], "relaxed_in": "r²SCAN", "starting_structure": "a guess, made by putting other elements into another crystal's structure, and relaxing or resizing it with learned potentials"}, "values": {"band_gap_eV": 1.85, "gap_type": "indirect", "valence_top_at": "near k = (0.01, 0.4, 0.22)", "conduction_bottom_at": "zone-boundary point k = (0.5, 0.5, 0)", "least_direct_gap_eV": 1.93, "least_direct_gap_at": "zone-boundary point k = (0.5, 0.5, 0)", "band_gap_with_spin_orbit_eV": 1.85}, "ground_state": {"method": "r²SCAN", "program": "dft", "energy_above_hull_meV_per_atom": 88, "band_gap_eV": 0.95, "magnetic_order": "none"}, "notes_on_the_results": {"notes": ["Spin–orbit coupling doesn't change the gap in r²SCAN on this structure, and so is taken not to change HSE06's."]}, "run_times": {"this_property": ["HSE06 single point with band energies (19 atoms, 81 k-points, bands at 5 k-points): 42 s on 16 vCPUs (AMD EPYC).", "r²SCAN+SOC single point with band energies (19 atoms, 81 k-points, with a search for the band edges over many further k-points): 16 s on 16 vCPUs (AMD EPYC).", "Together these used 15 vCPU-minutes.", "Of these, the runs added for a study of the band edges with spin–orbit coupling (methods run: r²SCAN+SOC) used 4.3 vCPU-minutes.", "A calculation may also rest on runs that weren't added for it."]}}